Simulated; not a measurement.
{"formula": "C9H14ClNO4", "space_group": "P-1", "property": "Bader charges", "method": {"name": "r²SCAN+rVV10, with Bader's analysis of the density", "program": "our DFT code", "known_error": "In our tests on over 100 crystals, our DFT code's and VASP's mean charges of an element differed by 0.01 e in the median, and by about 0.3 e at most, in perchlorates, where our DFT code's match a calculation with all the electrons."}, "notes": ["Sites are numbered by element in the order of the structure's list, and are given only where an element's atoms differ by 0.05 e or more.", "A Bader charge is not an oxidation state: in a salt it's usually smaller, and in an alloy it also counts how the atoms share the space.", "Our own script averages the atoms' charges, and gives any maximum of the density on a bond between two like atoms of a non-metal or metalloid to those atoms.", "The remaining notes are on the crystal's structure and ground state.", "In a crystal of molecules, the gap in r²SCAN+rVV10 was typically 35 to 45% narrower than by G₀W₀ in our tests."], "values": {"mean_charges_e": {"C": 0.01, "H": 0.14, "O": -1.05, "N": -1.17, "Cl": 3.31}, "charges_of_unlike_sites_e": {"C1": -0.03, "C2": 0.01, "C3": 0.21, "C4": -0.03, "C5": 0.01, "C6": -0.04, "C7": -0.01, "C8": -0.04, "C9": -0.02, "H1": 0.04, "H2": 0.5, "H3": 0.04, "H4": 0.04, "H5": 0.04, "H6": 0.5, "H7": 0.05, "H8": 0.05, "H9": 0.07, "H10": 0.05, "H11": 0.5, "H12": 0.05, "H13": 0.04, "H14": 0.03}, "mean_basin_volumes_Å3": {"C": 10.1, "H": 5.5, "O": 16.5, "N": 12.6, "Cl": 5.5}}, "structure": {"cell": {"a": 7.044, "b": 8.353, "c": 8.94, "alpha": 89.18, "beta": 75.88, "gamma": 86.26}, "sites": [["C", "2i", 0.1901, 0.022, 0.2446], ["C", "2i", 0.2189, 0.1385, 0.3619], ["C", "2i", 0.2185, 0.3028, 0.3323], ["C", "2i", 0.2516, 0.0873, 0.5029], ["C", "2i", 0.2499, 0.4159, 0.4352], ["C", "2i", 0.2479, 0.5921, 0.4], ["C", "2i", 0.2829, 0.1953, 0.6108], ["C", "2i", 0.2815, 0.3584, 0.5749], ["C", "2i", 0.3154, 0.1363, 0.7623], ["H", "2i", 0.0487, 0.0455, 0.2157], ["H", "2i", 0.0621, 0.3098, 0.164], ["H", "2i", 0.1054, 0.6386, 0.3839], ["H", "2i", 0.176, 0.14, 0.8499], ["H", "2i", 0.1946, 0.8997, 0.2877], ["H", "2i", 0.1688, 0.4783, 0.1731], ["H", "2i", 0.2546, 0.9598, 0.5285], ["H", "2i", 0.2789, 0.6581, 0.4946], ["H", "2i", 0.3068, 0.4436, 0.6571], ["H", "2i", 0.3046, 0.0271, 0.1376], ["H", "2i", 0.3063, 0.3189, 0.0951], ["H", "2i", 0.3767, 0.0127, 0.7537], ["H", "2i", 0.3585, 0.6178, 0.2951], ["H", "2i", 0.413, 0.211, 0.804], ["O", "2i", 0.119, 0.6686, 0.0637], ["O", "2i", 0.2026, 0.7378, 0.7996], ["O", "2i", 0.3727, 0.5172, 0.8901], ["O", "2i", 0.4226, 0.782, 0.9555], ["N", "2i", 0.1872, 0.3556, 0.1825], ["Cl", "2i", 0.2807, 0.6762, 0.927]], "relaxed_in": "r²SCAN+rVV10", "starting_structure": "a measured one from the Crystallography Open Database"}, "ground_state": {"method": "r²SCAN+rVV10", "program": "our DFT code", "energy_above_hull_meV_per_atom": 435, "magnetic_order": "none"}, "notes_on_the_results": {"notes": ["The remaining notes are on the crystal's structure and ground state.", "Its volume ends 7% smaller than in the measured structure from which it began. The calculation leaves out thermal and zero-point expansion."]}, "run_times": {"this_property": ["Our DFT code, r²SCAN+rVV10 single point with Bader charges (58 atoms, 90 k-points): 35 s on 16 vCPUs (Intel Xeon)."]}}